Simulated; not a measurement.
{"formula": "CaAu2In", "space_group": "Fm-3m", "property": "Mössbauer parameters", "of": {"nucleus": "197Au"}, "method": {"name": "r²SCAN", "program": "dft", "known_error": "In our tests on ten salts, and no alloy, its splittings missed the measured ones by 0.4 mm/s on average, and by as much where they were small."}, "notes": ["The parameters are for atoms at rest. They are calculated with harder PAW data than usual. Velocities are for the γ ray of 77.3 keV.", "The line was fitted to shifts from −1.47 to +2.45 mm/s, so one outside that range may be further off.", "The values leave out spin–orbit coupling."], "values": {"sites": {"Au": {"isomer_shift_mm_per_s": null, "quadrupole_splitting_mm_per_s": 0}}}, "structure": {"cell": {"a": 6.984}, "sites": [["Ca", "4a", 0, 0, 0], ["Au", "8c", 0.25, 0.25, 0.25], ["In", "4b", 0.5, 0.5, 0.5]], "relaxed_in": "r²SCAN", "starting_structure": "a calculated one from the Alexandria database"}, "ground_state": {"method": "r²SCAN", "program": "dft", "energy_above_hull_meV_per_atom": 38, "magnetic_order": "none"}, "notes_on_the_results": {"notes": ["At Au the isomer shift comes out as +4.79 mm/s.", "By Löwdin's projections, Au's d orbitals hold 9.70 electrons. These counts move charge from anions to cations, so they compare only between sites with like neighbours, and to about 0.03 electron.", "The isomer shift is against a source in Pt, from the density at the nucleus by a straight line that is fitted to the measured shifts of 12 sites. It misses those by nearly a fifth of their range, so the shift isn't given as a value.", "The remaining notes are on the crystal's structure and ground state.", "Another structure of this formula, one from OQMD in space group P6_3/mmc, lies 36 meV per atom below the crystal."]}, "run_times": {"this_property": ["r²SCAN single point with electric field gradients, 2 runs (4 atoms, 800 eV cutoff): 24 s (17×17×17 k-mesh) and 48 s (23×23×23 k-mesh) on 4 vCPUs (AMD EPYC).", "r²SCAN single point (4 atoms, 14×14×14 k-mesh): 10 s on 4 vCPUs (AMD EPYC).", "Together these used 5.5 vCPU-minutes."]}}